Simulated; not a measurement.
{"formula": "CaBi2O5", "space_group": "P2_1/c", "property": "relaxed structure and formation energy", "method": {"name": "r²SCAN", "program": "dft", "known_error": "On oxides and halides in our tests, it missed measured formation enthalpies by 0.07 eV per atom and volumes by 1% on average. Its competing phases and elements may have used any of our builds. Put on one zero, their energies agreed within 0.13 meV per atom in nine of ten, but about one magnetic run in fifty ended in another state."}, "notes": ["The values with spin–orbit coupling rest on a further run, with no atom moved. All the others leave it out. In our tests on four compounds of Pb, formation energies lay 0.12 eV per atom below measured enthalpies on average without the coupling, and 0.03 below with it.", "The hull is built from a list of measured and predicted phases of these elements, in the same method. Most of those were relaxed by a learned potential and then loosely by DFT, which in a few left the potential's cell as it was.", "Without spin–orbit coupling, which lowers free atoms of Tl, Pb, Bi and Po, the cohesive energy is too high.", "A label such as Bi1 counts that element's sites, in the structure's order.", "The formation energy is relative to fcc Ca, rhombohedral Bi and O₂ molecules.", "The relaxed crystal is itself among the listed phases, one from the Materials Project.", "The gap in r²SCAN is typically 20 to 30% too narrow, by our tests."], "values": {"formation_energy_eV_per_atom": -1.563, "energy_above_hull_meV_per_atom": 118, "cohesive_energy_eV_per_atom": 4.17, "band_gap_eV": 1.35, "gap_is_direct": false, "least_direct_gap_eV": 1.36, "density_g_per_cm3": 6.12, "volume_Å3_per_atom": 18.26, "magnetic_order": "none", "formation_energy_with_spin_orbit_eV_per_atom": -1.453, "band_gap_with_spin_orbit_eV": 1.37, "least_direct_gap_with_spin_orbit_eV": 1.38, "dimensions_of_bonding": 3, "is_polar": false, "nearest_neighbours_Å": {"Bi–O": 2.0, "Ca–O": 2.27}, "neighbours": {"Ca": "6 O at 2.27 to 2.52 Å", "Bi1": "5 O (4 at 2.00 to 2.04 and 1 at 2.42 Å)", "Bi2": "6 O at 2.21 to 2.55 Å", "O1, O2 and O4": "2 Bi (1 at 2.00 to 2.04 and 1 at 2.40 to 2.50 Å) and 1 Ca at 2.27 to 2.31 Å", "O3": "2 Bi at 2.21 Å and 2 Ca at 2.38 and 2.45 Å", "O5": "3 Bi (1 at 2.04, 1 at 2.42 and 1 at 2.55 Å) and 1 Ca at 2.52 Å"}, "shortest_distances_of_other_pairs_Å": {"Bi–Bi": 3.39, "Ca–Bi": 3.54, "Ca–Ca": 3.63}, "lowest_mixture_of_other_formulas": [{"formula": "Bi4O7", "space_group": "P-1", "share_of_atoms": 0.344, "formation_energy_eV_per_atom": -1.197, "structure_is_from": "the Materials Project"}, {"formula": "Ca2Bi2O7", "space_group": "Imma", "share_of_atoms": 0.344, "formation_energy_eV_per_atom": -1.86, "structure_is_by_analogy": true}, {"formula": "CaBiO3", "space_group": "R3", "share_of_atoms": 0.312, "formation_energy_eV_per_atom": -2.016, "structure_is_from": "OQMD"}], "energy_above_that_mixture_meV_per_atom": 118}, "structure": {"cell": {"a": 5.867, "b": 11.841, "c": 8.886, "beta": 108.84}, "sites": [["Ca", "4e", 0.035, 0.0949, 0.1663], ["Bi", "4e", 0.3833, 0.6231, 0.0523], ["Bi", "4e", 0.4574, 0.0977, 0.8537], ["O", "4e", 0.2178, 0.5484, 0.1904], ["O", "4e", 0.2288, 0.7222, 0.49], ["O", "4e", 0.2724, 0.0272, 0.013], ["O", "4e", 0.3049, 0.2051, 0.3483], ["O", "4e", 0.3446, 0.5336, 0.8488]], "relaxed_in": "r²SCAN", "before_relaxation": {"source": "a calculated one from the Alexandria database", "space_group": "P2_1/c", "cell": {"a": 5.945, "b": 11.843, "c": 9.141, "beta": 108.36}, "sites": [["Ca", "4e", 0.0333, 0.0961, 0.1622], ["Bi", "4e", 0.3847, 0.6197, 0.0585], ["Bi", "4e", 0.4603, 0.0981, 0.8566], ["O", "4e", 0.2081, 0.5437, 0.1911], ["O", "4e", 0.232, 0.7224, 0.4919], ["O", "4e", 0.2665, 0.0294, 0.0108], ["O", "4e", 0.3113, 0.2082, 0.3307], ["O", "4e", 0.3554, 0.5338, 0.8512]]}}, "notes_on_the_results": {"notes": ["DFT reaches this structure both by itself and after a learned potential has taken the relaxation's first steps. No distortion of lower symmetry was looked for, except any that an order of spins or orbitals brings, so the crystal may be unstable against one.", "Through its 6 O, Ca shares edges with 1 Ca and 4 Bi, and corners with 5 Bi. Through its 5 O, Bi1 shares edges with 1 Ca and 3 Bi, and corners with 3 Ca and 1 Bi (Bi–O–Bi 122°). Through its 6 O, Bi2 shares edges with 3 Ca and 3 Bi, and corners with 2 Ca and 1 Bi (Bi–O–Bi 122°).", "Another structure of this formula, one from the Materials Project in space group Pbca, lies 110 meV per atom below the crystal. That structure has a formation energy of −1.673 eV per atom and 15.3 Å³ per atom, and is listed with 64 atoms in its primitive cell. On its own mesh of k-points, that structure's gap is 1.0 eV in r²SCAN.", "No moments survive from a start with parallel spins.", "The band gap is indirect, from Γ to a point near k = (0.15, 0, 0.15). At their nearest, the two edges' k-points lie 0.23 Å⁻¹ apart. The least direct gap lies at Γ. Here k is in the reciprocal axes of the conventional cell."]}, "run_times": {"relaxation_and_ground_state": ["The learned potential PET-MAD, first guess at the structure, which DFT may not use (32 atoms): 12 s on 4 vCPUs (AMD EPYC).", "r²SCAN single point, 3 runs (32 atoms): from 13 s (20 k-points, spin-polarised) to 18 s (80 k-points) on 16 vCPUs (AMD EPYC), summing to 45 s.", "r²SCAN single point (32 atoms, 12 k-points): 17 s on 4 vCPUs (AMD EPYC).", "r²SCAN relaxation, 2 runs (32 atoms, 20 k-points): 17 s (7 steps) and 19 s (8 steps) on 16 vCPUs (AMD EPYC).", "r²SCAN single point with band energies, 2 runs (32 atoms, 20 k-points): 14 s (bands at 22 k-points) and 29 s (bands at 74 k-points) on 16 vCPUs (AMD EPYC).", "r²SCAN+SOC single point with band energies (32 atoms, 12 k-points, bands at 13 k-points): 23 s on 16 vCPUs (AMD EPYC).", "Together these used 41 vCPU-minutes."]}}